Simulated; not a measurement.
{"formula": "InAsS3", "space_group": "Pnma", "property": "dielectric response", "method": {"name": "r²SCAN perturbation theory for the field, and r²SCAN+rVV10 finite displacements for the vibrations, at 0 K", "program": "dft", "known_error": "In our tests against measurements, in r²SCAN, electronic permittivities of main-group and closed-shell compounds were typically 4% too high (65 crystals), and static ones under 20 were 4% off (85, mostly measured at room temperature)."}, "notes": ["In our tests on crystals that have gaps under 1.5 eV and no Pb or Bi, the electronic permittivity was up to 40% off.", "The indices and the reflectance, at normal incidence, hold well below the gap and above the vibrations, and the polarisability is by Clausius and Mossotti's relation. A single permittivity is a mean over directions, and the single index and the reflectance follow from the mean electronic permittivity. The principal indices are listed lowest first, and the birefringence is their spread.", "Tensors have x along a and y in the plane of a and b, and a Born tensor is that of the atom at its site's listed position, with a row for each direction of the field. An element's sites are numbered in the structure's order.", "The listed frequencies are harmonic, at Γ and transverse, with each degenerate set given once. Stability away from Γ wasn't calculated.", "The remaining notes are on the crystal's structure and ground state.", "The gap in r²SCAN+rVV10 is typically 20 to 30% too narrow, by our tests."], "caution": "Some of these results are doubtful; see the notes after them.", "values": {"static_permittivity": 18.8, "electronic_permittivity": 7.89, "ionic_permittivity": 10.9, "refractive_index": 2.81, "principal_refractive_indices": [2.583, 2.707, 3.108], "birefringence": 0.525, "reflectance_below_the_gap": 0.225, "electronic_polarisability_Å3_per_formula_unit": 19.2, "static_permittivity_tensor": [[14.6, 0, 0], [0, 29.5, 0], [0, 0, 12.2]], "electronic_permittivity_tensor": [[7.33, 0, 0], [0, 9.66, 0], [0, 0, 6.67]], "born_charges_e": [{"site": "In", "mean": 3.41, "tensor": [[4.51, 0, 0.74], [0, 3.89, 0], [0.24, 0, 1.83]]}, {"site": "As", "mean": 3.0, "tensor": [[1.41, 0, 0.13], [0, 4.75, 0], [-0.01, 0, 2.85]]}, {"site": "S1", "mean": -2.25, "tensor": [[-2.39, 0, -0.33], [0, -2.24, 0], [-0.07, 0, -2.13]]}, {"site": "S2", "mean": -2.22, "tensor": [[-2.47, 0, -0.18], [0, -2.39, 0], [0.04, 0, -1.8]]}, {"site": "S3", "mean": -1.94, "tensor": [[-1.07, 0, 0.04], [0, -4.01, 0], [0.25, 0, -0.74]]}], "infrared_active_frequencies_cm-1": [23, 38, 57, 64, 79, 140, 141, 153, 176, 184, 189, 240, 240, 246, 260, 271, 295, 300, 317, 329, 355, 364], "permittivity_that_each_adds": [0.19, 0.0, 1.07, 0.18, 0.03, 0.72, 0.0, 5.09, 0.0, 0.66, 1.21, 0.79, 0.3, 0.12, 0.01, 0.02, 0.0, 0.17, 0.19, 0.02, 0.07, 0.01], "other_optical_frequencies_cm-1": [35, 59, 65, 66, 68, 73, 73, 73, 82, 83, 86, 99, 153, 166, 167, 176, 177, 181, 189, 194, 210, 211, 237, 248, 249, 257, 258, 279, 280, 314, 323, 331, 333, 339, 341], "highest_polar_longitudinal_frequency_cm-1": 366}, "structure": {"cell": {"a": 9.501, "b": 3.68, "c": 13.216}, "sites": [["In", "4c", 0.1467, 0.25, 0.0414], ["As", "4c", 0.0479, 0.25, 0.634], ["S", "4c", 0.0011, 0.25, 0.8794], ["S", "4c", 0.1583, 0.25, 0.4807], ["S", "4c", 0.3162, 0.25, 0.2001]], "relaxed_in": "r²SCAN+rVV10", "starting_structure": "a guess, made by putting other elements into another crystal's structure, and relaxing or resizing it with learned potentials"}, "ground_state": {"method": "r²SCAN+rVV10", "program": "dft", "energy_above_hull_meV_per_atom": 43, "magnetic_order": "none"}, "notes_on_the_results": {"notes": ["The least direct gap is only 1.15 eV in r²SCAN+rVV10, whose gaps are usually too narrow, so the electronic permittivity and the figures that grow with it may be too large. In our tests r²SCAN's ε∞ was 7% above measurement in GaAs, but 29% in Cu₂O, whose band edge has d states.", "Of the 10.9 that the ions add to the mean permittivity, 5.09 comes from the vibration at 153 cm⁻¹ (kinetic energy 69% S and 29% As), 1.21 from that at 189 cm⁻¹ (96% S) and 1.07 from that at 57 cm⁻¹ (39% As, 36% In and 26% S). The lowest vibration that adds 0.1 or more is at 23 cm⁻¹ (34% In, 33% S and 32% As), and adds 0.19. The polar vibrations' mean frequency, weighted by what each adds and taken over inverse squares, is 100 cm⁻¹.", "The lowest optical vibration's kinetic energy is 34% In, 33% S and 32% As, and the highest one's 73% S and 22% As.", "The structure's symmetry forbids piezoelectricity.", "The remaining notes are on the crystal's structure and ground state.", "An estimate puts this formula's other structure higher. It rests on a stored DFT result in the DFT code's r²SCAN, shifted by a fit to the scale of the DFT code's r²SCAN+rVV10. Only the shift depends on a structure that a learned potential relaxed."]}, "run_times": {"this_property": ["r²SCAN+rVV10 finite-difference Γ-point phonons with their ground state (20 atoms, 60 k-points): 2.5 min on 16 vCPUs (AMD EPYC).", "r²SCAN DFPT permittivity and Born charges with their ground state (20 atoms, 60 k-points, further k-points of its own for the field's response): 2.1 min on 16 vCPUs (AMD EPYC).", "Together these used 74 vCPU-minutes."]}}